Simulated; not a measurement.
{"formula": "FeCoAl2", "space_group": "I4/mmm", "property": "electric field gradients and quadrupole couplings", "method": {"name": "r²SCAN", "program": "dft", "known_error": "In our tests on 74 crystals, none a known magnet or with a U, 83 quadrupole couplings lay typically 10% from the measured ones, but small ones can be far off, and in four salts with nearly degenerate d orbitals Fe's Mössbauer splittings were mostly 1.6 to 3 times too large."}, "notes": ["The gradients are for atoms at rest. Vzz is the tensor's principal value of largest size. A coupling is the size of eQVzz/h, for the isotope's tabulated quadrupole moment Q (Stone, IAEA, INDC(NDS)-0833, 2021).", "The gradients are those of the magnetic state, whose order, uneven filling of the orbitals or slight distortion can give a site a gradient or an asymmetry that the structure's symmetry forbids. Where it makes a site's atoms differ, the largest is given. An NQR line leaves out the hyperfine field of that order, which would split it.", "The remaining notes are on the crystal's structure and ground state.", "r²SCAN puts the magnetic metals Cr, Fe and Co too low in energy beside many of their compounds, so one that has been made can seem unstable, most of all where that element is among its competing phases.", "r²SCAN can give a metal moments that are too large, or that the real one lacks, and can choose the wrong order."], "caution": "Some of these results are doubtful; see the notes after them.", "structure": {"cell": {"a": 3.921, "c": 6.2}, "sites": [["Fe", "2a", 0, 0, 0], ["Co", "2b", 0, 0, 0.5], ["Al", "4d", 0, 0.5, 0.25]], "relaxed_in": "r²SCAN", "starting_structure": "a calculated one from the Open Quantum Materials Database"}, "values": {"sites": {"Fe": {"Vzz_1e21_V_per_m2": -4.28, "asymmetry": 0.0}, "Co": {"Vzz_1e21_V_per_m2": 2.98, "asymmetry": 0.0, "isotope": "59Co", "quadrupole_coupling_size_MHz": 30.3, "highest_NQR_line_MHz": 6.48}, "Al": {"Vzz_1e21_V_per_m2": -0.44, "asymmetry": 0.0, "Vzz_axis": "along c", "isotope": "27Al", "quadrupole_coupling_size_MHz": 1.55, "highest_NQR_line_MHz": 0.465}}}, "ground_state": {"method": "r²SCAN", "program": "dft", "energy_above_hull_meV_per_atom": 25, "magnetic_order": "antiferromagnetic"}, "notes_on_the_results": {"notes": ["By Löwdin's projections, Al's p orbital along the axis of Vzz holds 0.86 electrons, and the two across it 0.80 each on average. These counts move charge from anions to cations, so they compare only between sites with like neighbours, and to about 0.03 electron. In our tests an imbalance of under 0.2 electron followed the gradient poorly.", "At Fe and Co, a coarser mesh of k-points may change the gradient by up to a quarter, or by 0.04 × 10²¹ V/m² where it is small.", "The remaining notes are on the crystal's structure and ground state.", "The crystal's relaxation began in space group Fm-3m with 4 atoms in the primitive cell, and didn't keep that symmetry.", "Another structure of this formula, one built by analogy with a form of CoNiAl₂, in space group P4/mmm, lies 10 meV per atom below the crystal.", "Against the structure on which the magnetic orders were first compared, the lowest one's relaxation strains the crystal by up to 8.7%."]}, "run_times": {"this_property": ["r²SCAN single point with electric field gradients, 2 runs (8 atoms, spin-polarised): 13 s (1,792 k-points) and 30 s (4,050 k-points) on 16 vCPUs (AMD EPYC).", "r²SCAN single point (8 atoms, 968 k-points, spin-polarised): 31 s on 4 vCPUs (AMD EPYC).", "Together these used 14 vCPU-minutes."]}}